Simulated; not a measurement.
{"formula": "KCu2H3P2O8F2", "space_group": "C2/m", "property": "altermagnetism and spin splitting", "method": {"name": "r²SCAN+U (U = 3 eV on Cu)", "program": "dft", "known_error": "Its classing of a given order agreed with a second analysis for all 137 antiferromagnets in our tests, and r²SCAN overstated the largest splitting by 40% in the one metal that we set against photoemission (Yang et al., arXiv:2405.12575)."}, "notes": ["These values belong to the calculated collinear order, which may well not be the real one, and another order would have others.", "A mean splitting is over a k-mesh with points where symmetry allows no splitting, which in our tests made it typically 5% too low, and can hide most of a small one.", "The remaining notes are on the crystal's structure and ground state.", "In our tests on ten oxides and oxychlorides of divalent Cu, the gap in r²SCAN with a U missed measured ones by 0.4 eV on average, and was from 1.0 too narrow to 0.4 too wide.", "r²SCAN+U can choose the wrong magnetic order, or give one to a crystal that really has none."], "caution": "Some of these results are doubtful; see the notes after them.", "values": {"is_altermagnet": true, "largest_spin_moment_within_a_sphere_μB": 0.77, "wave_type": "d", "mean_splitting_in_the_top_1_eV_of_filled_states_eV": 0.019, "mean_splitting_in_the_bottom_1_eV_of_empty_states_eV": 0.013, "largest_splitting_in_those_filled_states_eV": 0.072, "is_clearly_below_other_sorts_of_order": false, "best_other_order_less_best_altermagnet_meV_per_magnetic_atom": 0.0}, "structure": {"cell": {"a": 9.064, "b": 6.356, "c": 7.802, "beta": 118.01}, "sites": [["K", "2a", 0, 0, 0], ["Cu", "4f", 0.25, 0.25, 0.5], ["H", "2c", 0, 0, 0.5], ["H", "4i", 0.1959, 0, 0.7084], ["P", "4i", 0.4347, 0, 0.2394], ["O", "4i", 0.1509, 0, 0.5688], ["O", "4i", 0.3129, 0, 0.3196], ["O", "8j", 0.0349, 0.299, 0.2715], ["F", "4i", 0.317, 0, 0.0083]], "relaxed_in": "r²SCAN+U (U = 3 eV on Cu)", "starting_structure": "a calculated one from the Materials Project"}, "ground_state": {"method": "r²SCAN+U", "program": "dft", "energy_above_hull_meV_per_atom": 2, "magnetic_order": "antiferromagnetic", "kind_of_order_is_decided_in_this_method": false}, "notes_on_the_results": {"notes": ["In the calculated order, spins are opposed in all of the Cu–Cu pairs at 3.18 Å and in all at 4.53 Å. The real crystal's pattern can be another.", "It is an altermagnet, of d-wave type. No translation or inversion takes one spin's atoms to the other's, but a twofold rotation does. So the two spins' bands are split, with a sign that changes across two surfaces through Γ. Of the orders that were searched, the best that isn't an altermagnet lies within 0.5 meV per Cu of it, which is too close to rank. That compares the best order of each sort on the structure and k-points of the search's rougher runs, and so leaves out what each gains by relaxing. The two oppose about the same shares of the near pairs of spins, so a list of orders by those shares may show them as one. An order that alternates from cell to cell is no altermagnet. For each of the 5 distinct ways to double the cell, the one that is most like this order was also run, with no atom moved from this order's own relaxed structure. The lowest of those, which alternates across the (001) planes, lies within 0.5 meV per Cu of it, which is too close to rank. The energy that is given for the best other order counts the lowest of the doubled cells too.", "The splittings leave out spin–orbit coupling, and are between each band and the same band of the other spin at its k-point. The largest splitting found in the top 1 eV of the filled states is 0.072 eV, between −1.07 and −0.99 eV from the valence top, at a point near k = (0.83, 0.18, −0.08). Bands are paired in order of energy, which understates a splitting where they cross. Here k is in the reciprocal axes of the conventional cell.", "The remaining notes are on the crystal's structure and ground state.", "The magnetic order is undecided, since the lowest states are too close to rank with confidence.", "The gap depends on the order: in r²SCAN+U and on the same k-points, another state, with a net moment of 2.0 μB per formula unit, has a gap that is 0.27 eV narrower."]}, "run_times": {"this_property": ["r²SCAN+U single point, 6 runs (spin-polarised): from 15 s to 46 s (both of those: 36 atoms, 64 k-points) on 16 vCPUs (AMD EPYC), summing to 2.5 min."]}}